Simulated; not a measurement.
{"formula": "Mo2FePt", "space_group": "P4/mmm", "property": "orbital make-up of the electronic states", "method": {"name": "r²SCAN, with Löwdin's projections of the states", "program": "our DFT code", "known_error": "In our tests on 61 crystals, our DFT code and VASP agreed within 0.05 eV on a centre and 1 point on a share nine times in ten, but another choice of orbitals often changes a share by 10 to 60% of itself, and typically moves a centre by 0.1 eV, or by 0.3 for an early metal's d and 0.7 for a metal's p."}, "notes": ["Our DFT code projects the states on free atoms' orbitals, made orthogonal by Löwdin's method, and our own script averages over energy, so counts and shares are approximate.", "A shell's centre is the mean energy of the middle 80% of its filled states, over all its element's atoms, and its marks are the means around their 10% and 90% points. Its count includes its share of the bonds, so a formally empty shell has one too.", "Energies are from the Fermi level, and states are counted down to −12 eV, or −17 for Mo 4d. A shell may have gaps between its marks, so its centre is a mean and needn't be a level. Weight in a distant band can pull a mark far out, and the centre too.", "Densities of states are of both spins, and are converged to about 5%, except beside narrow peaks and in dips. Those at the Fermi level are averaged over about 0.1 eV, so beside a steep edge they take in its tail.", "The rest of the states lies in shells that aren't named, such as most elements' outer s, or in no orbital, as between the atoms. Most metals' empty p shells aren't projected on, so their neighbours' counts and shares take in part of that weight.", "These states are calculated without spin–orbit coupling, which would split Pt 5d.", "The remaining notes are on the crystal's structure and ground state.", "r²SCAN puts the magnetic metals Cr, Fe and Co too low in energy beside many of their compounds, so one that has been made can seem unstable, most of all where that element is among its competing phases.", "r²SCAN can give a metal moments that are too large, or that the real one lacks, and can choose the wrong order."], "values": {"filled_shells": {"Mo 4d": {"electrons_per_atom": 5.3, "centre_eV": -2.68, "lower_mark_eV": -5.4, "upper_mark_eV": -0.6}, "Fe 3d": {"electrons_per_atom": 6.7, "centre_eV": -2.33, "lower_mark_eV": -4.1, "upper_mark_eV": -0.5}, "Pt 5d": {"electrons_per_atom": 8.8, "centre_eV": -4.12, "lower_mark_eV": -6.1, "upper_mark_eV": -1.6}}, "states_at_the_fermi_level_per_eV_per_atom": 0.7, "mean_states_per_eV_per_atom_in_ranges_from_the_fermi_level": {"−1.5 to 0 eV": 1.09, "−0.3 to 0 eV": 0.8, "0 to 0.3 eV": 0.57, "0 to 1.5 eV": 0.71}, "shares_at_the_fermi_level_percent": {"Mo 4d": 48, "Fe 3d": 28, "Pt 5d": 13, "the rest": 10}, "states_at_the_fermi_level_per_eV_per_atom_of_its_element": {"Mo 4d": 0.68, "Fe 3d": 0.79, "Pt 5d": 0.36}}, "structure": {"cell": {"a": 2.716, "c": 7.735}, "sites": [["Mo", "2g", 0, 0, 0.2308], ["Fe", "1c", 0.5, 0.5, 0], ["Pt", "1d", 0.5, 0.5, 0.5]], "relaxed_in": "r²SCAN", "starting_structure": "a calculated one from the Alexandria database"}, "ground_state": {"method": "r²SCAN", "program": "our DFT code", "energy_above_hull_meV_per_atom": 132, "magnetic_order": "antiferromagnetic"}, "notes_on_the_results": {"notes": ["Within 1.5 eV of the Fermi level the density of states, per eV and atom and averaged over about 0.1 eV, is highest (1.48) at −1.10 eV. Within 1.5 eV of the Fermi level it is lowest (0.46) at +0.35 eV."]}, "run_times": {"this_property": ["Our DFT code, r²SCAN single point with density of states (8 atoms, 10×10×10 k-mesh, 18×18×18 k-mesh for the density of states, spin-polarised): 53 s on 16 vCPUs (Intel Xeon)."]}}